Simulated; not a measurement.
{"formula": "CaSi(PO4)2", "space_group": "C2/m", "property": "surface energy and band edges", "of": {"face": "(1 1 2)", "termination": "O, with O at 0.22 Å and P at 0.49 Å beneath it as cut"}, "method": {"name": "r²SCAN on a slab, with HSE06 for the band edges that are marked so", "program": "dft", "known_error": "In our tests on ten faces, ionisation energies were on average 0.4 eV off in HSE06 and 0.8 in r²SCAN, and up to 1.1 and 1.7 too low (MgO), and seven faces' affinities 0.3 and 0.4 eV off on average, and up to 0.9 and 1.2; the surface energy is untested."}, "notes": ["The band edges are the crystal's own, and leave out the face's states in the gap.", "The cut breaks 8.0 Ca–O (2.48 to 2.97 Å), 4.0 P–O (1.52 Å) and 4.0 Si–O (1.80 Å) bonds per nm², for the two new faces together.", "The slab is bare and stoichiometric. A learned potential (PET-OMat) chose its cut and starting positions, from which r²SCAN relaxed it, with its middle held. A reconstruction may have been missed.", "The remaining notes are on the crystal's structure and ground state.", "The gap in r²SCAN is typically 20 to 30% too narrow, by our tests."], "caution": "Some of these results are doubtful; see the notes after them.", "structure": {"cell": {"a": 7.652, "b": 4.995, "c": 6.903, "beta": 93.08}, "sites": [["Ca", "2a", 0, 0, 0], ["Si", "2c", 0, 0, 0.5], ["P", "4i", 0.3628, 0, 0.7119], ["O", "4i", 0.2223, 0, 0.5475], ["O", "4i", 0.3015, 0, 0.9148], ["O", "8j", 0.0217, 0.2465, 0.313]], "relaxed_in": "r²SCAN", "starting_structure": "a calculated one from the Open Quantum Materials Database", "slab": {"atoms": 72, "thickness_A": 15.7, "surface_cell": {"a": 4.57, "b": 11.01, "gamma": 87.0}}}, "values": {"surface_energy_J_per_m2": 0.73, "ionisation_energy_eV": 8.81, "electron_affinity_eV": 2.42, "ionisation_energy_hse06_eV": 9.69, "electron_affinity_hse06_eV": 2.14, "gap_at_face_eV": 4.78, "filled_surface_states_above_valence_top_eV": 1.49, "empty_surface_states_below_conduction_bottom_eV": 0.11, "tensile_surface_stress_averaged_over_directions_N_per_m": -0.4, "outer_atoms_move_out_from_slab_middle_A": {"O": 0.68}}, "ground_state": {"method": "r²SCAN", "program": "dft", "energy_above_hull_meV_per_atom": 17, "magnetic_order": "none"}, "notes_on_the_results": {"notes": ["Relaxing forms new P–O bonds of 1.65 Å in place of severed ones.", "It moves O atoms by up to 2.8 Å, so the values are of a face that has rearranged, and may no longer end as it was cut.", "The surface energy isn't converged with thickness: a thinner slab gives 0.8 J/m².", "The face's states suggest that broken Si–O and P–O bonds are left dangling, and a face that rebonds can have a far lower energy and other band edges.", "The gap is wider than any in our tests, so the band edges may be off by more than in those.", "The surface stress isn't converged with thickness: a thinner slab gives 0.1 N/m."]}, "run_times": {"this_property": ["The learned potential PET-OMat, first guess at the structure, which DFT may not use (12 atoms): 8 s on 4 vCPUs (Intel Xeon).", "The learned potential PET-OMat, screening and relaxations of candidate slabs, 3 runs (at most 128 atoms): from 2.2 min (1 face) to 9.6 min (12 faces) on 16 vCPUs (Intel Xeon), summing to 16 min.", "r²SCAN relaxation in a fixed cell, 6 runs (8 k-points, cell with vacuum): from 19 s (48 atoms, 5 steps) to 99 s (72 atoms, 7 steps) on 16 vCPUs, summing to 4.6 min.", "r²SCAN single point, 10 runs: from 7 s (48 atoms, 6 k-points, cell with vacuum) to 24 s (72 atoms, 15 k-points, cell with vacuum) on 16 vCPUs, summing to 2.8 min.", "r²SCAN single point, 2 runs (12 atoms): 12 s (90 k-points) and 14 s (100 k-points) on 4 vCPUs (Intel Xeon).", "r²SCAN single point with band energies, 3 runs (72 atoms, cell with vacuum): from 49 s to 59 s (both of those: 10 k-points, bands at 22 k-points) on 16 vCPUs, summing to 2.6 min.", "r²SCAN single point with band energies, 2 runs (12 atoms, bands at 1 k-point): 8 s (48 k-points) and 9 s (63 k-points) on 4 vCPUs (Intel Xeon).", "HSE06 single point with band energies (12 atoms, 48 k-points, bands at 2 k-points): 11 s on 16 vCPUs (Intel Xeon).", "HSE06 single point, 3 runs (48 atoms, 6 k-points, cell with vacuum): 34 to 54 s each on 16 vCPUs, summing to 2.2 min.", "Together these used 7.6 vCPU-hours.", "These runs were for 3 cuts of its faces together."]}}